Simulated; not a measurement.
{"formula": "NiMoO4", "space_group": "P2_1/c", "property": "effective masses", "method": {"name": "r²SCAN+U without spin–orbit coupling or phonons, as the bare bands' conductivity masses, averaged over each edge's carriers at 300 K", "program": "The DFT code and BoltzTraP2 26.3.1"}, "notes": ["A carrier's mass is the harmonic mean over directions.", "The distance to the next band is the least at one k-point, among the states within 0.1 eV of the edge.", "The masses are averaged over magnetic domains.", "The moments are held in their order, which a real crystal may have lost at 300 K. Another order, even of nearly the same energy, can halve or double a heavy mass.", "These masses can depend strongly on the U, and with the same U two codes differed by a quarter in one of our tests. Real carriers in such a crystal may hop as small polarons, which are left out.", "The remaining notes are on the crystal's structure and ground state.", "In our tests on oxides of divalent Mn or Ni, the gap in r²SCAN with a U was mostly too narrow, by up to 1.8 eV.", "r²SCAN+U can choose the wrong magnetic order, or give one to a crystal that really has none."], "caution": "Some of these results are doubtful; see the notes after them.", "values": {"electron_mass_mₑ": 10, "electron_masses_by_direction_mₑ": {"at 11° from a": 7.8, "at 11° from the normal to the ab plane": 10, "along b": 16}, "electron_density_of_states_mass_mₑ": 12, "effective_density_of_conduction_states_at_300_K_per_cm3": 1e+21, "distance_to_the_next_conduction_band_of_its_spin_eV": 0.0, "hole_mass_mₑ": 12, "hole_masses_by_direction_mₑ": {"along b": 8.5, "at 10° from c": 12, "at 10° from the normal to the bc plane": 20}, "hole_density_of_states_mass_mₑ": 9.3, "effective_density_of_valence_states_at_300_K_per_cm3": 7.1e+20, "distance_to_the_next_valence_band_of_its_spin_eV": 0.01}, "structure": {"cell": {"a": 5.32, "b": 8.564, "c": 7.988, "beta": 123.09}, "sites": [["Ni", "4e", 0.173, 0.0509, 0.4003], ["Mo", "4e", 0.3414, 0.6803, 0.5982], ["O", "4e", 0.1069, 0.6498, 0.0326], ["O", "4e", 0.176, 0.5551, 0.391], ["O", "4e", 0.3162, 0.2479, 0.8504], ["O", "4e", 0.413, 0.5785, 0.8188]], "relaxed_in": "r²SCAN+U (U = 2.4 eV on Ni and 2.7 eV on Mo)", "starting_structure": "a calculated one from the Alexandria database"}, "ground_state": {"method": "r²SCAN+U", "program": "dft", "energy_above_hull_meV_per_atom": 30, "magnetic_order": "antiferromagnetic"}, "notes_on_the_results": {"notes": ["The magnetic cell is twice as large as the crystal's primitive cell. That folds the bands, so the next band can be the same one, brought from another wavevector.", "The remaining notes are on the crystal's structure and ground state.", "The crystal lies 30 meV per atom above another structure of this formula, one from the Materials Project in space group P2/c."], "on_the_method": {"known_error": "We have no test on magnets or on bands as narrow as its electrons' and holes', whose masses depend strongly on the functional and the U, and whose real carriers often hop as small polarons."}}, "run_times": {"this_property": ["r²SCAN+U single point with band energies, 9 runs (48 atoms, 60 k-points, spin-polarised): from 47 s (bands at 1 k-point) to 4.2 min (bands at 147 k-points) on 16 vCPUs (AMD EPYC), summing to 28 min.", "BoltzTraP2, band interpolation and Boltzmann transport (48 atoms, 42 bands, 421 irreducible k-points): 12 s on 4 vCPUs (Intel Xeon).", "Together these used 7.5 vCPU-hours."]}}